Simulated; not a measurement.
{"formula": "Ba2AgGeSi2", "space_group": "Fmmm", "property": "optical response and colour of a metal", "method": {"name": "r²SCAN", "program": "dft", "known_error": "In our tests on 21 metals, its reflectance near 633 nm missed the measured one by 4 percentage points in the median, but by 19 to 28 in copper, TiN and AuAl₂, and in an earlier test by 38 in VN."}, "notes": ["The spectrum is that of independent particles, without local fields or spin–orbit coupling. The free electrons' damping isn't calculated, but taken as 0.1 eV. The transitions between bands are smeared by 0.1 eV, and their lifetimes, which would smooth peaks and dips, are left out.", "A reflectance is a flat surface's at normal incidence, and the colour is that of its mirror reflection in daylight. They and ε are means over polarisations. The film is free-standing and has that mean ε, and the sunlight is AM1.5G. The sphere is far smaller than the wavelength, and a value for a range is a mean over photon energy. The dip is the lowest clear local minimum from 390 to 750 nm, and its place is only rough."], "caution": "Some of these results are doubtful; see the notes after them.", "structure": {"cell": {"a": 8.706, "b": 9.959, "c": 15.036}, "sites": [["Ba", "8f", 0.25, 0.25, 0.25], ["Ba", "8h", 0, 0.2458, 0], ["Ag", "8i", 0, 0, 0.3385], ["Ge", "8i", 0, 0, 0.1608], ["Si", "16n", 0.2561, 0, 0.421]], "relaxed_in": "r²SCAN", "starting_structure": "a guess, made by putting other elements into a known structure and scaling its cell"}, "values": {"unscreened_plasma_energy_of_free_electrons_eV": null, "polarisation_of_plasmon_and_onset": "none, as they are those of the mean ε", "lowest_plasmon_eV": null, "interband_onset_eV": null, "reflectance_percent": {"450 nm": 39, "550 nm": 43, "633 nm": 41, "650 nm": 41}, "permittivity_at_633_nm": {"ε1": 8.9, "ε2": 14}, "dip_in_reflectance": {"wavelength_nm": 460, "reflectance_percent": 39}, "interband_ε2": {"0.5 eV": 7.2, "0.75 eV": 11, "1 eV": 22, "1.25 eV": 12, "1.5 eV": 11, "2 eV": 14, "3 eV": 13, "5 eV": 7.0}, "colour_CIELAB": {"L*": 71, "a*": -3, "b*": 3, "C*": 4}, "sunlight_absorbed_by_an_opaque_piece_percent": 58, "daylight_through_a_10_nm_film_percent": 30, "width_of_hyperbolic_range_eV": 0.0, "absorption_of_a_small_sphere_in_water_um2_per_um3": {"400 to 700 nm": 12, "700 to 1350 nm": 5.2}, "mean_interband_ε2_from_800_to_2500_nm": 14}, "ground_state": {"method": "r²SCAN", "program": "dft", "energy_above_hull_meV_per_atom": 4, "magnetic_order": "none"}, "notes_on_the_results": {"notes": ["In this method it is a semimetal, whose few free carriers depend on how the Fermi level is smeared. Their plasma energy comes out about 1.1 eV (1.5 along a, 0.9 along b and 0.8 along c), which is too rough to count as a value, and the plasmon gets none either.", "Up to 8 eV, the mean ε₂ of the transitions between bands has local peaks of 24 at 1.0 eV, 15 at 2.3 eV and 15 at 3.2 eV. It is already over 1 at 0.3 eV, the lowest energy that is looked at, so no onset is given.", "At 633 nm, by axis, ε is 8.3 + 20i along a, 8.7 + 4.7i along b and 9.7 + 18i along c. Depending on the polarisation, it reflects 49% along a, 28% along b and 46% along c, a contrast of 20 points by the unrounded values.", "Between 0.5 and 5 eV, a small sphere of it in water absorbs with its most prominent peak at 1.35 eV, where its cross-section for each volume is 6.7 μm² per μm³ and ε is 2.7 + 7.1i for the polarisation that absorbs most. By 5 eV that cross-section has risen further, to 72. The sphere's plasmon needs ε₁ near −3.5 and a small ε₂.", "From 3.22 eV to 5.83 eV, ε₁ is negative for one polarisation and positive for another. But to count as hyperbolic it has to be larger in size than ε₂ in both, and no such range is 0.05 eV wide. Within that stretch it comes nearest at 3.96 eV, where ε is −1.6 + 9.6i along a, 4.7 + 7.0i along b and −4.2 + 8.9i along c."]}, "run_times": {"this_property": ["r²SCAN single point with independent-particle optics (12 atoms, 192 k-points, 48-point k-mesh for the optics, 172 bands, k·p interpolation between the k-points): 1.9 min on 4 vCPUs (AMD EPYC)."]}}